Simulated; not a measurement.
{"formula": "BiMnO3", "space_group": "C2/c", "property": "relaxed structure and ground state", "method": {"name": "SCAN", "program": "VASP 6.6.1", "in_general": "The crystal is relaxed with density functional theory in VASP, a plane-wave PAW code, using SCAN, a meta-GGA functional, with spin. DFT starts from a learned potential's guess (PET-MAD or PET-OMat) where that lies near the starting structure, and from the starting structure too where the guess goes far. A few collinear magnetic orders are tried wherever a moment survives, and the relaxation keeps the starting symmetry unless such an order lowers it. All this is at 0 K, for perfectly ordered crystals, without zero-point energy, spin–orbit coupling, a Hubbard U or long-range dispersion forces. VASP gives the energies, forces and stresses, and our own optimiser moves the atoms and the cell, with the stress corrected for the finite cutoff.", "caveats": ["Spin–orbit coupling, which is left out, may narrow or close this gap. In our tests on 266 insulators with bismuth, pooled over methods from PBE and r²SCAN to hybrids and G₀W₀, it took 0.45 eV off the gap in the median, and up to 1.7."]}, "values": {"volume_Å3_per_atom": 12.29, "density_g_per_cm3": 8.43, "formation_energy_eV_per_atom": -1.597, "band_gap_eV": 0.2, "least_direct_gap_eV": 0.25, "magnetic_order": "ferromagnetic", "net_spin_moment_μB_per_formula_unit": 4.0, "largest_atomic_spin_moment_μB": 3.3}, "structure": {"cell": {"a": 9.544, "b": 5.591, "c": 9.845, "beta": 110.69}, "sites": [["Bi", "8f", 0.1357, 0.2181, 0.6263], ["Mn", "4c", 0.25, 0.25, 0], ["Mn", "4e", 0, 0.2163, 0.25], ["O", "8f", 0.0978, 0.1777, 0.081], ["O", "8f", 0.1453, 0.437, 0.3675], ["O", "8f", 0.1463, 0.0427, 0.8368]], "relaxed_in": "SCAN", "starting_structure": "a calculated one from the Materials Project", "before_relaxation": {"space_group": "C2/c", "cell": {"a": 9.709, "b": 5.7, "c": 10, "beta": 110.85}, "sites": [["Bi", "8f", 0.137, 0.2177, 0.6236], ["Mn", "4c", 0.25, 0.25, 0], ["Mn", "4e", 0, 0.213, 0.25], ["O", "8f", 0.096, 0.1747, 0.079], ["O", "8f", 0.1464, 0.4334, 0.3716], ["O", "8f", 0.1494, 0.0433, 0.8344]]}}, "notes_on_the_results": {"notes": ["Relaxed BiMnO₃: space group C2/c, 20 atoms in the primitive cell, 12.29 Å³ per atom, 8.43 g/cm³", "Neighbours: Bi has 8 O at 2.24 to 3.03 Å [2 more O at 3.15 to 3.23 Å]. Mn1 has 6 O (2 at 1.93, 2 at 1.94 and 2 at 2.20 Å) [MnO₆ octahedron, uneven bonds, angles 81 to 99°]. Mn2 has 6 O (2 at 1.91, 2 at 1.98 and 2 at 2.19 Å) [MnO₆ octahedron, uneven bonds, angles 80 to 100°]. O1 has 2 Mn at 1.93 and 2.19 Å and 2 Bi at 2.26 and 2.44 Å. O2 has 2 Mn at 1.91 and 2.20 Å and 3 Bi (1 at 2.24, 1 at 2.86 and 1 at 3.03 Å). O3 has 2 Mn at 1.94 and 1.98 Å (150° apart) and 3 Bi (1 at 2.26, 1 at 2.69 and 1 at 3.00 Å). The shortest Bi–Mn distance is 3.19 Å, Bi–Bi 3.78 Å and Mn–Mn 3.79 Å.", "Formation energy: −1.597 eV per atom, from rhombohedral Bi (space group R-3m), antiferromagnetic δ-Mn (space group Im-3m, not its usual form) and O₂ molecules.", "Magnetism: ferromagnetic, with a net moment of 4.00 μB per formula unit (μ₀M = 0.759 T). The pairs that O bridges at over 140° are Mn–O–Mn at 3.79 to 4.06 Å (150 to 162°). The moments within atomic spheres, whose radii are about 0.4 of each atom's shortest bond and so grow with it, are Mn1 3.30, Mn2 3.28, O1 0.05, O2 0.06 μB.", "This is the lowest state found from 11 collinear starts. On the structure relaxed from parallel spins, rougher runs with fewer k-points give the states these energies in meV per Mn, by the share of pairs that are opposed: parallel, 0; 1/4 of Mn1–Mn2 at 3.79 Å, none at 3.99 Å, 1/4 at 4.06 Å and 1/4 of Mn2–Mn2 at 5.48 Å, +13.6; half of Mn1–Mn2 at 3.79 Å, none at 3.99 Å, half at 4.06 Å and half of Mn2–Mn2 at 5.48 Å, +22; all of Mn1–Mn2 at 3.79 Å, all at 3.99 Å, all at 4.06 Å and none of Mn2–Mn2 at 5.48 Å, +71. With each relaxed and with the full k-points, the best other state of short period lies 14.0 meV per Mn higher. An order that turns over less often, as with two layers up and two down, or unevenly, as with one spin in four, lies closer to parallel spins, at +6.4 meV per Mn with the full k-points, but isn't counted as the best other state. The gap depends on that small lead: on the k-points of the final runs in SCAN, the opposed order at +14.0 meV per Mn has a gap about 0.7 eV wider than this one's. The list leaves out further states, from +25 up.", "Band gap (SCAN): 0.20 eV, indirect, from a point near k = (0, 0.34, 0) to a point near k = (0, 0.65, 0). Both edges belong to the majority spin. The least direct gap within one spin is 0.25 eV, at a point near k = (0, 0.35, 0). Spin–orbit coupling, which is left out, may narrow or close this gap. In our tests on 266 insulators with bismuth, pooled over methods from PBE and r²SCAN to hybrids and G₀W₀, it took 0.45 eV off the gap in the median, and up to 1.7. Here k is in the reciprocal axes of the conventional cell."]}, "run_times": {"this_calculation": ["VASP, SCAN single point (20 atoms, 24 k-points, spin-polarised, light settings): 12 min on 4 vCPUs (AMD EPYC).", "VASP, SCAN single point, 14 runs (spin-polarised): from 6.4 min (20 atoms, 32 k-points, light settings) to 48 min (80 atoms, 8 k-points, light settings) on 16 vCPUs, summing to 4.9 h.", "VASP, SCAN single point, 3 runs (spin-polarised): from 68 min (40 atoms, 64 k-points) to 3.6 h (80 atoms, 32 k-points) on 32 vCPUs (AMD EPYC), summing to 6.0 h.", "The learned potential PET-OMat, finite-difference Hessian to precondition DFT's relaxation, 5 runs: from 10 s (20 atoms) to 25 s (80 atoms) on 4 vCPUs, summing to 73 s.", "VASP, SCAN relaxation (20 atoms, 48 k-points, spin-polarised, 4 steps): 37 min on 16 vCPUs (AMD EPYC).", "VASP, SCAN relaxation, 4 runs (spin-polarised): from 46 min (40 atoms, 24 k-points, 4 steps) to 4.0 h (80 atoms, 12 k-points, 5 steps) on 32 vCPUs, summing to 7.8 h.", "VASP, SCAN single point with band energies (20 atoms, 128 k-points, bands at 264 k-points, spin-polarised): 53 min on 32 vCPUs (Intel Xeon).", "Together these used 557 vCPU-hours."]}}